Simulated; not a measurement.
{"formula": "CsCuBr3", "space_group": "C222_1", "property": "surface energy and band edges", "of": {"face": "(1 1 0)", "termination": "Cs, with Br at 0.46 Å beneath it as cut"}, "method": {"name": "r²SCAN+rVV10 on a slab, with HSE06 for the band edges that are marked so", "program": "dft", "known_error": "Magnets with a gap are untested, and on ten faces of other crystals ionisation energies were on average 0.8 eV too low in r²SCAN and 0.4 eV off in HSE06, and up to 1.7 and 1.1 too low."}, "notes": ["The slab was started in the crystal's magnetic order, and no other was tried at the face.", "The moments are sizes, for each element's outermost atoms, however deep those lie. Each is within a sphere whose radius is about 0.4 of its atom's shortest bond, so a change in that bond at the face changes the value by that alone.", "The cut isn't flat, but goes round some atoms.", "The cut breaks 21.8 Cs–Br (3.66 to 3.97 Å) and 2.2 Cu–Br (3.01 Å) bonds per nm², for the two new faces together.", "The slab's atoms weren't shaken in DFT, so any distortion that orders the orbitals at the face may have been missed. In our tests with a U on six faces whose ions have a choice of orbitals, shaking lowered two surface energies, by 12 and 23%.", "The slab is bare and stoichiometric. A learned potential (PET-OMat) chose its cut and starting positions, from which r²SCAN+rVV10 relaxed it, with its middle held. A reconstruction may have been missed.", "The remaining notes are on the crystal's structure and ground state.", "Without a U, the gap in r²SCAN+rVV10 of a compound with moments on an open d shell can be several times too narrow.", "r²SCAN+rVV10 can choose the wrong magnetic order, or give one to a crystal that really has none."], "caution": "The crystal's structure or ground state is in some doubt; see the notes after the results.", "values": {"surface_energy_J_per_m2": 0.33, "ionisation_energy_eV": 5.24, "electron_affinity_eV": 4.65, "ionisation_energy_hse06_eV": 6.02, "electron_affinity_hse06_eV": 4.22, "gap_at_face_eV": 0.58, "tensile_surface_stress_averaged_over_directions_N_per_m": -0.1, "outer_atoms_move_out_from_slab_middle_A": {"Cs": -0.3}, "moment_within_spheres_of_topmost_atoms_μB": {"Cu": 0.38}, "their_moment_within_spheres_in_the_crystal_μB": {"Cu": 0.39}}, "structure": {"cell": {"a": 7.546, "b": 12.673, "c": 12.462}, "sites": [["Cs", "4a", -0.0185, 0, 0], ["Cs", "4b", 0, 0.3239, 0.25], ["Cu", "8c", -0.01, 0.343, 0.8772], ["Br", "4a", 0.4899, 0, 0], ["Br", "4b", 0, 0.8097, 0.25], ["Br", "8c", 0.2442, 0.4247, 0.7261], ["Br", "8c", 0.291, 0.2387, 0.4881]], "relaxed_in": "r²SCAN+rVV10", "starting_structure": "a measured one from the Crystallography Open Database", "slab": {"atoms": 120, "thickness_A": 19.5, "surface_cell": {"a": 12.46, "b": 14.75, "gamma": 90.0}}}, "ground_state": {"method": "r²SCAN+rVV10", "program": "dft", "energy_above_hull_meV_per_atom": 0, "magnetic_order": "antiferromagnetic"}, "notes_on_the_results": {"notes": ["Another cut of this face gives 0.25 J/m².", "The remaining notes are on the crystal's structure and ground state.", "The crystal's relaxation moved far from the starting structure."]}, "run_times": {"this_property": ["The learned potential PET-OMat, first guess at the structure, which DFT may not use (40 atoms): 10 s on 4 vCPUs (Intel Xeon).", "The learned potential PET-OMat, screening and relaxations of candidate slabs, 4 runs: from 78 s (at most 96 atoms, 1 face) to 6.0 min (at most 96 atoms, 7 faces) on 16 vCPUs, summing to 13 min.", "r²SCAN+rVV10 relaxation in a fixed cell, 12 runs (spin-polarised, cell with vacuum): from 47 s (40 atoms, 6 k-points, 5 steps) to 10 min (120 atoms, 6 k-points, 6 steps) on 16 vCPUs, summing to 45 min.", "r²SCAN+rVV10 single point, 22 runs (spin-polarised): from 26 s (40 atoms, 36 k-points) to 4.8 min (120 atoms, 8 k-points, cell with vacuum) on 16 vCPUs, summing to 52 min.", "r²SCAN+rVV10 single point with band energies, 8 runs (spin-polarised): from 32 s (40 atoms, 12 k-points, bands at 1 k-point) to 26 min (120 atoms, 8 k-points, bands at 14 k-points, cell with vacuum) on 16 vCPUs, summing to 75 min.", "HSE06 single point with band energies (40 atoms, 4 k-points, bands at 2 k-points, spin-polarised): 4.0 min on 32 vCPUs (Intel Xeon).", "HSE06 single point, 6 runs (spin-polarised, cell with vacuum): from 8.9 min (80 atoms, 3 k-points) to 22 min (80 atoms, 4 k-points) on 16 vCPUs, summing to 91 min.", "Together these used 76 vCPU-hours.", "These runs were for 6 cuts of its faces together."]}}